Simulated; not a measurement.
{"formula": "ZnFeO(PO4)", "space_group": "Cc", "property": "orbital make-up of the electronic states", "method": {"name": "r²SCAN+U (U = 2.5 eV on Fe), with Löwdin's projections of the states", "program": "our DFT code", "known_error": "In our tests on eleven compounds of Cr to Ni, VASP's U, which acts on other orbitals than our DFT code's, gave the d states 1 to 9 points more of the valence edge, in one made the lowest empty state another band's, and moved the d states' centre up by up to 0.4 eV and the anion's p down by up to 0.6 in the five where those were compared, while another choice of orbitals often changes a share by 10 to 60% of itself."}, "notes": ["Our DFT code projects the states on free atoms' orbitals, made orthogonal by Löwdin's method, and our own script averages over energy, so counts and shares are approximate.", "A shell's centre is the mean energy of the middle 80% of its filled states, over all its element's atoms, and its marks are the means around their 10% and 90% points. Its count includes its share of the bonds, so a formally empty shell has one too.", "What a shell has below the lowest energy that is counted, as in the 2s bands of N, O and F, is left out, so its count can be short.", "In our tests against measurement (in arXiv:1505.05245 and arXiv:2007.11150), r²SCAN put the d states of Zn and Cd 1.6 to 3.2 eV too high.", "Energies are from the valence-band top, and states are counted down to −12 eV, or −17 for Zn 3d. A shell may have gaps between its marks, so its centre is a mean and needn't be a level. Weight in a distant band can pull a mark far out, and the centre too.", "The U lowers the filled states of the shell that it acts on and raises the empty ones, so these figures depend on its size.", "The shares of the highest filled and the lowest empty state are means over any states that are degenerate with them. Those within 0.3 eV can differ, since a flatter band nearby can outweigh that state.", "The rest of the states lies in shells that aren't named, such as most elements' outer s, or in no orbital, as between the atoms. Most metals' empty p shells aren't projected on, so their neighbours' counts and shares take in part of that weight.", "The remaining notes are on the crystal's structure and ground state.", "In our tests on oxides, the gap in r²SCAN with a U missed measured ones by 0.5 eV on average, and was about as often too wide as too narrow.", "r²SCAN+U can choose the wrong magnetic order, or give one to a crystal that really has none."], "structure": {"cell": {"a": 7.364, "b": 8.032, "c": 7.07, "beta": 117.69}, "sites": [["Zn", "4a", 0, 0.188, 0], ["Fe", "4a", 0.002, 0.495, 0.2713], ["P", "4a", 0.0026, 0.1402, 0.5211], ["O", "4a", 0.0026, 0.4178, 0.02], ["O", "4a", 0.0229, 0.2494, 0.355], ["O", "4a", 0.1828, 0.0135, 0.6232], ["O", "4a", 0.3208, 0.4847, 0.9152], ["O", "4a", 0.4831, 0.2532, 0.1913]], "relaxed_in": "r²SCAN+U (U = 2.5 eV on Fe)", "starting_structure": "a calculated one from the Materials Project"}, "values": {"filled_shells": {"Zn 3d": {"electrons_per_atom": 9.9, "centre_eV": -4.9, "lower_mark_eV": -6.0, "upper_mark_eV": -2.9}, "Fe 3d": {"electrons_per_atom": 5.6, "centre_eV": -5.78, "lower_mark_eV": -7.5, "upper_mark_eV": -1.8}, "P 3p": {"electrons_per_atom": 1.0, "centre_eV": -5.8, "lower_mark_eV": -7.3, "upper_mark_eV": -3.1}, "O 2p": {"electrons_per_atom": 5.2, "centre_eV": -3.46, "lower_mark_eV": -7.1, "upper_mark_eV": -0.9}}, "shares_within_0.3_eV_of_the_valence_band_top_percent": {"O 2p": 72, "Fe 3d": 19, "Zn 3d": 3, "the rest": 5}, "shares_within_0.3_eV_of_the_conduction_band_bottom_percent": {"Fe 3d": 91, "O 2p": 6, "the rest": 2}, "shares_of_the_highest_filled_state_percent": {"O 2p": 73, "Fe 3d": 19, "Zn 3d": 3, "the rest": 5}, "shares_of_the_lowest_empty_state_percent": {"Fe 3d": 94, "O 2p": 3, "P 3p": 1, "the rest": 1}}, "ground_state": {"method": "r²SCAN+U", "program": "our DFT code", "energy_above_hull_meV_per_atom": 38, "magnetic_order": "antiferromagnetic"}, "notes_on_the_results": {"notes": ["The remaining notes are on the crystal's structure and ground state.", "The crystal's relaxation began in space group P1 with 16 atoms in the primitive cell, and ended within 0.03 Å of the higher symmetry of space group Cc."]}, "run_times": {"this_property": ["Our DFT code, r²SCAN+U single point with density of states (32 atoms, 48 k-points, 567-point k-mesh for the density of states, spin-polarised): 3.3 min on 16 vCPUs (AMD EPYC)."]}}